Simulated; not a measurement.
{"formula": "YZr5", "space_group": "Amm2", "property": "optical response and colour of a metal", "method": {"name": "r²SCAN", "program": "dft", "known_error": "In our tests on 21 metals, its reflectance near 633 nm missed the measured one by 4 percentage points in the median, but by 19 to 28 in copper, TiN and AuAl₂, and in an earlier test by 38 in VN."}, "notes": ["The spectrum is that of independent particles, without local fields or spin–orbit coupling. The free electrons' damping isn't calculated, but taken as 0.1 eV. The transitions between bands are smeared by 0.1 eV, and their lifetimes, which would smooth peaks and dips, are left out.", "A reflectance is a flat surface's at normal incidence, and the colour is that of its mirror reflection in daylight. They and ε are means over polarisations. The film is free-standing and has that mean ε, and the sunlight is AM1.5G. The sphere is far smaller than the wavelength, and a value for a range is a mean over photon energy.", "The lowest plasmon is taken as the first energy at which ε₁ rises through zero with an ε₂ under 2, or under 5 if that zero is sharp. The strongest peak of energy loss can lie far higher. Over 8 eV ε₁ often grazes zero, so the plasmon can be many eV wide, and another zero could have counted. Its energy hasn't been tested against measurement."], "caution": "The crystal's structure or ground state is in some doubt; see the notes after the results.", "values": {"unscreened_plasma_energy_of_free_electrons_eV": 2.9, "least_unscreened_plasma_energy_over_polarisations_eV": 2.45, "polarisation_of_plasmon_and_onset": "along b", "lowest_plasmon_eV": 9.33, "interband_onset_eV": null, "reflectance_percent": {"450 nm": 61, "550 nm": 62, "633 nm": 61, "650 nm": 61}, "permittivity_at_633_nm": {"ε1": -2.3, "ε2": 28}, "interband_ε2": {"0.5 eV": 74, "0.75 eV": 60, "1 eV": 43, "1.25 eV": 36, "1.5 eV": 33, "2 eV": 28, "3 eV": 15, "5 eV": 6.8}, "plasmonic_quality_−ε1/ε2_at_633_nm": 0.08, "colour_CIELAB": {"L*": 83, "a*": 0, "b*": 1, "C*": 1}, "sunlight_absorbed_by_an_opaque_piece_percent": 38, "daylight_through_a_10_nm_film_percent": 17, "width_of_hyperbolic_range_eV": 0.0, "absorption_of_a_small_sphere_in_water_um2_per_um3": {"400 to 700 nm": 12, "700 to 1350 nm": 4.1}, "mean_interband_ε2_from_800_to_2500_nm": 47}, "structure": {"cell": {"a": 5.208, "b": 3.293, "c": 17.276}, "sites": [["Y", "2a", 0, 0, 0], ["Zr", "2a", 0, 0, 0.3287], ["Zr", "2a", 0, 0, 0.6705], ["Zr", "2b", 0.5, 0, 0.223], ["Zr", "2b", 0.5, 0, 0.563], ["Zr", "2b", 0.5, 0, 0.8857]], "relaxed_in": "r²SCAN", "starting_structure": "a calculated one from the Alexandria database"}, "ground_state": {"method": "r²SCAN", "program": "dft", "energy_above_hull_meV_per_atom": 59, "magnetic_order": "none"}, "notes_on_the_results": {"notes": ["The free electrons' plasma energy is 2.90 eV (2.7 along a, 3.4 along b and 2.5 along c). The plasmon is given for light polarised along b, where the crystal conducts best. That polarisation's ε₁ first rises through zero at 0.58 eV, but with an ε₂ of 49 that is too damped to count as a plasmon. The lowest zero that is sharp, or has little loss, is the plasmon at 9.33 eV. By axis, the lowest plasmons are: none under 8 eV (a zero at 0.44 eV is too damped) along a, none under 8 eV (a zero at 0.58 eV is too damped) along b and 7.50 eV (a zero at 0.18 eV is too damped) along c.", "For light polarised along b, the ε₂ of the transitions between bands is already over 1 at 0.3 eV, the lowest energy that is looked at, so no onset is given. A clear window, in which it stays under 1 just above the plasmon, is looked for only where the plasmon lies under 5 eV.", "At 633 nm, by axis, ε is −16 + 30i along a, 6.6 + 29i along b and 2.0 + 26i along c. Depending on the polarisation, it reflects 70% along a, 57% along b and 56% along c, a contrast of 14 points.", "The absorption of a small sphere of it in water has no strong, clear peak between 0.5 and 5 eV, but rises to 79 μm² per μm³ by 5 eV. The sphere's plasmon needs ε₁ near −3.5 and a small ε₂.", "From 1.50 eV to 2.31 eV, ε₁ is negative for one polarisation and positive for another, and that is the widest of several such stretches. But to count as hyperbolic it has to be larger in size than ε₂ in both, and no such range is 0.05 eV wide. Within that stretch it comes nearest at 1.88 eV, where ε is −16 + 33i along a, 7.2 + 26i along b and 3.0 + 26i along c.", "The remaining notes are on the crystal's structure and ground state.", "Another structure of this formula, one from OQMD in space group P-62m, lies 11 meV per atom below the crystal."]}, "run_times": {"this_property": ["r²SCAN single point with independent-particle optics (6 atoms, 450 k-points, 225-point k-mesh for the optics, 109 bands, k·p interpolation between the k-points): 74 s on 4 vCPUs (AMD EPYC)."]}}